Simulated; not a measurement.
{"material": "amorphous C₆₄H₃₆ at 1.970 g/cm³", "family": "covalent amorphous films", "design": {"base": "C", "second": "H", "second_percent": 36, "third": null, "third_percent": 0, "fourth": null, "fourth_percent": 0, "packing": 75}, "nominal_atomic_percent": {"C": 64.0, "H": 36.0}, "method": "Learned potentials (NEPs) cooled 6 melts of about 133 atoms (starting temperature 4000 K) at 8.8 to 140 K/ps, at the design's density. Of several coolings of each, the amorphous one of lowest energy was annealed by the learned potential PET-MAD. The amorphous ones were 5 from NEP89. r²SCAN+rVV10 then relaxed each glass's atoms at 0 K. Springs hindered gas molecules from forming while it was hot, and where there is Si they also hinder any O from bonding to C or H. The density is an input. So fast a quench leaves far more dangling bonds than a real film has, and the composition may really crystallise or unmix. VASP then calculated the cells in r²SCAN+rVV10 at one k-point, without spin. A cell counts as relaxed if no force is over 0.15 eV/Å. A learned potential proposes how the ions follow a strain or a field, and directions in which it slides are pinned. That can leave one cell's modulus a fifth too high. The moduli are Voigt's averages, an upper bound. Neighbours are counted within 0.4 Å of the sum of their covalent radii but not across four-membered rings, and their means are over the atoms other than hydrogen. The mean bond length averages each kind of bond's median, and leaves out bonds to hydrogen. The formation energy is from the elements' crystals and molecules, whose runs had their own cutoff and k-meshes, with no correction. The electrons' responses are plain r²SCAN's. The spectrum is of independent electrons on a finer mesh, with the empty bands raised by HSE06's shift. The index is at 633 nm, from ε∞ in a finite field, with that spectrum's dispersion. A defect's absorption can pull a cell's index below √ε∞.", "check_against_measurements": {"summary": "Against measurements on deposited films, at their measured densities, this method's mean error, and its root-mean-square error in a change, were: Young's modulus 15% high and 31% (9 cases, and 4 with no value); index 31% high and 76% (10 cases, and 7 with no value); dielectric constant κ 4% low and 23% (13 cases, and 1 with no value). Over amorphous materials of all sorts, they were 1% high and 2% for 50 bond lengths, and 1% high and 13% for 53 coordination numbers. The index did no better than predicting no change. No formation energy or thermal conductivity was compared.", "properties": {"Young's modulus": {"bar": "missed, with an error in a change of 31%, against a bar of 22% and 143% for predicting no change", "least_change_taken_as_resolved": "37%"}, "dielectric constant κ": {"bar": "missed, with an error in a change of 23%, against a bar of 15% and 40% for predicting no change", "least_change_taken_as_resolved": "27%"}, "mean bond length": {"bar": "missed, with an error in a change of 2.7% among films, against a bar of 2% and 22% for predicting no change", "least_change_taken_as_resolved": "4%"}, "mean coordination number": {"bar": "missed, with an error in a change of 13% (15% among films), against a bar of 10% and 69% for predicting no change", "least_change_taken_as_resolved": "17%"}}, "failed": {"refractive index": "an error in a change of 76%, against a bar of 3.5% and 18% for predicting no change"}}, "caution": "Some of these results are doubtful; see the notes after them.", "density_g_per_cm3": {"mean": 1.97, "standard_error": 0.0, "cells": 5}, "youngs_modulus_gpa": {"mean": 170.946, "standard_error": 6.245, "cells": 5}, "mean_coordination": {"mean": 3.335, "standard_error": 0.023, "cells": 5}, "mean_bond_length_angstrom": {"mean": 1.464, "standard_error": 0.002, "cells": 5}, "formation_energy_ev_per_atom": {"mean": 0.215, "standard_error": 0.017, "cells": 5}, "pressure_gpa": {"mean": 6.732, "standard_error": 0.811, "cells": 5}, "reuss_lower_bound_on_youngs_modulus_gpa": 143.982, "neighbours": {"C": {"C": {"number": 2.773, "median_distance_angstrom": 1.464}, "H": {"number": 0.562, "median_distance_angstrom": 1.087}}, "H": {"C": {"number": 1.0, "median_distance_angstrom": 1.087}}}, "notes_on_the_results": {"remarks": ["1 of the 6 melts ended with crystallites or stacked layers, and is left out.", "Cell 1 gave no response to a field. The electrons didn't reach self-consistency.", "Cell 2 gave no response to a field. The electrons didn't reach self-consistency.", "Cell 3 gave no response to a field. Its ε∞ was very uneven or far too large, as a level in the gap can make it, and is left out.", "Cell 4 gave no response to a field. Its gap in r²SCAN is under 0.25 eV, which is too narrow for a finite field.", "The cells together hold free molecules, which a real film might lose: 1 C2H6.", "HSE06's highest filled and lowest empty levels at Γ, which may be a defect's, lie 0.60, 0.67, 1.04, 0.34 eV apart in the cells. It puts the six levels on each side of the gap 0.60 eV further apart, on average, than r²SCAN does."]}, "run_times": ["melt and quenches on learned NEPs in LAMMPS, and an anneal on PET-MAD-S 1.6, 6 runs (133 to 134 atoms): 7,015 to 11,927 s each on 4 vCPUs (AMD EPYC).", "r²SCAN+rVV10 relaxation in VASP, 5 runs (133 to 134 atoms): 292 to 686 s each on 16 vCPUs (AMD EPYC, Intel Xeon).", "r²SCAN response to a field in VASP, with no result, 3 runs: 65 to 3,199 s each on 16 vCPUs (AMD EPYC, Intel Xeon).", "r²SCAN+rVV10 elastic constants in VASP, 5 runs (133 to 134 atoms): 409 to 1,107 s each on 16 vCPUs (AMD EPYC).", "HSE06 levels in VASP, 4 runs (133 to 134 atoms): 63 to 361 s each on 16 vCPUs (AMD EPYC, Intel Xeon).", "r²SCAN optical spectrum in VASP, 4 runs (133 to 134 atoms): 297 to 477 s each on 16 vCPUs (AMD EPYC, Intel Xeon).", "r²SCAN response to a field in VASP (133 atoms): 1,136 s on 16 vCPUs (AMD EPYC).", "r²SCAN+rVV10 force constants in VASP (133 atoms): 583 s on 16 vCPUs (AMD EPYC)."]}